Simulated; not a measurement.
{"formula": "EuIn2", "space_group": "P6_3/mmc", "property": "electric field gradients and quadrupole couplings", "method": {"name": "r²SCAN", "program": "dft", "known_error": "In our tests on 74 crystals, none a known magnet or with a U, 83 quadrupole couplings lay typically 10% from the measured ones, but small ones can be far off, and in four salts with nearly degenerate d orbitals Fe's Mössbauer splittings were mostly 1.6 to 3 times too large."}, "notes": ["The gradients are for atoms at rest. Vzz is the tensor's principal value of largest size. A coupling is the size of eQVzz/h, for the isotope's tabulated quadrupole moment Q (Stone, IAEA, INDC(NDS)-0833, 2021).", "Spin–orbit coupling is left out, which can move the gradients at and beside Eu and In. In our tests it moved some heavy elements' by next to nothing, and Bi's in Bi₂Se₃ by over half.", "We haven't compared a gradient at Eu with measurement, so the known error doesn't cover it.", "The gradients are those of the magnetic state, whose order, uneven filling of the orbitals or slight distortion can give a site a gradient or an asymmetry that the structure's symmetry forbids. Where it makes a site's atoms differ, the largest is given. An NQR line leaves out the hyperfine field of that order, which would split it.", "The remaining notes are on the crystal's structure and ground state.", "r²SCAN puts Eu's filled 4f levels too high, which narrows the gap of a compound of divalent Eu or closes it, and its volume can be 5% too small.", "r²SCAN can choose the wrong magnetic order in a metal."], "caution": "Some of these results are doubtful; see the notes after them.", "structure": {"cell": {"a": 4.989, "c": 7.838}, "sites": [["Eu", "2b", 0, 0, 0.25], ["In", "4f", "1/3", "2/3", 0.0453]], "relaxed_in": "r²SCAN", "starting_structure": "a measured one from the Crystallography Open Database"}, "values": {"sites": {"Eu": {"Vzz_1e21_V_per_m2": -1.04, "asymmetry": 0.0, "isotope": "151Eu", "quadrupole_coupling_size_MHz": 22.7, "highest_NQR_line_MHz": 6.81}, "In": {"Vzz_1e21_V_per_m2": 4.44, "asymmetry": 0.0, "Vzz_axis": "along c (towards a neighbouring In)", "isotope": "115In", "quadrupole_coupling_size_MHz": 82.9, "highest_NQR_line_MHz": 13.8}}}, "ground_state": {"method": "r²SCAN", "program": "dft", "energy_above_hull_meV_per_atom": 0, "magnetic_order": "ferromagnetic"}, "notes_on_the_results": {"notes": ["By Löwdin's projections, In's p orbital along the axis of Vzz holds 0.67 electrons, and the two across it 0.73 each on average. These counts move charge from anions to cations, so they compare only between sites with like neighbours, and to about 0.03 electron. In our tests an imbalance of under 0.2 electron followed the gradient poorly.", "At Eu, a coarser mesh of k-points may change the gradient by up to a quarter, or by 0.04 × 10²¹ V/m² where it is small.", "The remaining notes are on the crystal's structure and ground state.", "Learned potentials relaxed some other structures of this formula and put them higher, and DFT didn't calculate them, so one may still be lower."]}, "run_times": {"this_property": ["r²SCAN single point with electric field gradients, 2 runs (6 atoms, spin-polarised): 23 s (1,352 k-points) and 50 s (3,179 k-points) on 16 vCPUs (AMD EPYC).", "r²SCAN single point (6 atoms, 800 k-points, spin-polarised): 60 s on 4 vCPUs (AMD EPYC).", "Together these used 23 vCPU-minutes."]}}